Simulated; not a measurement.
{"formula": "Sr2NpN3", "space_group": "Cmc2_1", "property": "band gap", "method": {"name": "HSE06, without phonons or spin–orbit coupling", "program": "dft", "known_error": "We have no test on such magnets, and in our tests on four magnetic dioxides of actinides HSE06 missed the measured gap by 0.3 eV on average."}, "notes": ["Whether the gap is direct is judged in the zone of the magnetic cell, which is twice as large as the crystal's primitive cell and folds its bands.", "Spin–orbit coupling, which is left out, splits a partly filled f shell, and may change this gap markedly.", "The remaining notes are on the crystal's structure and ground state.", "A partly filled 5f shell has several states in r²SCAN, and a calculation can end in one that is up to 0.1 eV per atom above the lowest, with another gap and another ranking of the magnetic orders.", "The ground state's moments on neptunium are the spins alone, without the orbital moments that spin–orbit coupling brings. The real moments on neptunium, and their order, may be quite different, or they may vanish.", "r²SCAN puts the filled 5f levels of neptunium too high and the empty ones too low, so the real gap may be much wider than r²SCAN's.", "r²SCAN can choose the wrong magnetic order, or give one to a crystal that really has none."], "caution": "The crystal's structure or ground state is in some doubt; see the notes after the results.", "structure": {"cell": {"a": 14.684, "b": 5.353, "c": 5.333}, "sites": [["Sr", "8b", 0.1641, 0.2517, 0], ["Np", "4a", 0, 0.2315, 0.4937], ["N", "4a", 0, 0.1882, 0.0678], ["N", "8b", 0.1388, 0.2511, 0.4989]], "relaxed_in": "r²SCAN", "starting_structure": "a calculated one from the Open Quantum Materials Database"}, "values": {"band_gap_eV": 2.04, "gap_type": "direct", "least_direct_gap_eV": 2.04, "band_gap_with_spin_orbit_eV": null}, "ground_state": {"method": "r²SCAN", "program": "dft", "energy_above_hull_meV_per_atom": 26, "band_gap_eV": 0.85, "band_gap_with_spin_orbit_eV": 0.74, "magnetic_order": "antiferromagnetic", "kind_of_order_is_decided_in_this_method": false}, "notes_on_the_results": {"notes": ["HSE06 with spin–orbit coupling isn't set up here for magnets. The change that the coupling makes in r²SCAN would leave a gap of 1.93 eV, but what it does to this partly filled shell there needn't hold in HSE06.", "The remaining notes are on the crystal's structure and ground state.", "The crystal lies 26 meV per atom above another structure of this formula, one built by analogy with a form of Sr₂PaN₃, in space group C2/c.", "The magnetic order is undecided, since the lowest states are too close to rank with confidence."]}, "run_times": {"this_property": ["HSE06 single point with band energies, 2 runs (24 atoms, 18 k-points, bands at 8 k-points, spin-polarised): 14 to 21 min each on 16 vCPUs (Intel Xeon).", "PBEsol+U single point, 2 runs (24 atoms, 9 k-points, spin-polarised): 20 to 38 s each on 4 vCPUs (AMD EPYC).", "PBEsol+U search for the lowest filling of the orbitals (24 atoms, 9 k-points, spin-polarised, light settings): 2.2 min on 4 vCPUs (AMD EPYC).", "Together these used 9.5 vCPU-hours."]}}